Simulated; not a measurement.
{"formula": "Rb4BiF", "space_group": "Cmcm", "property": "refractive index and optical absorption", "method": {"name": "r²SCAN+rVV10 by independent particles, moved to HSE06's gap, without excitons, local fields, phonons or spin–orbit coupling", "program": "dft", "known_error": "In our test on PbTe, whose gap spin–orbit coupling nearly closes, this method falsely made it a solar cell of 28% efficiency."}, "notes": ["If p, d or f levels of Bi form a band edge, spin–orbit coupling mixes them, which can shrink the spread between polarisations.", "The onsets share the error of HSE06's gap. In our tests on 56 compounds of Tl, Pb or Bi, HSE06 without spin–orbit coupling missed the measured gap by 0.5 eV on average, and was usually too wide.", "The remaining notes are on the crystal's structure and ground state.", "The ground state's two gaps alone don't show whether spin–orbit coupling has inverted the bands.", "Without spin–orbit coupling, the gap in r²SCAN+rVV10 of a compound of Pb, Bi or Po can be far wider than the real one, as it is in PbTe and Bi₂Te₃.", "With spin–orbit coupling a gap in r²SCAN+rVV10 is usually too narrow, unless the bands are inverted, so it needn't be nearer the real one than the gap without."], "caution": "Some of these results are doubtful; see the notes after them.", "values": {"refractive_index_at_long_wavelengths": 2.57, "electronic_permittivity": 6.59, "refractive_index_at_589_nm": 2.57, "refractive_index_at_589_nm_by_polarisation": {"along a": 2.36, "along b": 2.69, "along c": 2.65}, "birefringence_at_long_wavelengths": 0.056, "birefringence_at_589_nm": 0.34, "abbe_number": null, "onset_of_direct_absorption_at_1_per_μm_eV": 0.85, "onset_above_band_gap_eV": 0.31, "onset_of_direct_absorption_at_10_per_μm_eV": 1.68, "direct_absorption_at_589_nm_per_μm": 26, "efficiency_of_an_ideal_solar_cell_0.5_μm_thick_by_direct_absorption_percent": 13.8}, "structure": {"cell": {"a": 5.999, "b": 19.37, "c": 7.857}, "sites": [["Rb", "4a", 0, 0, 0], ["Rb", "4c", 0, 0.4244, 0.25], ["Rb", "8f", 0, 0.1898, 0.4993], ["Bi", "4c", 0, 0.6246, 0.25], ["F", "4c", 0, 0.9045, 0.25]], "relaxed_in": "r²SCAN+rVV10", "starting_structure": "a calculated one from the Alexandria database"}, "ground_state": {"method": "r²SCAN+rVV10", "program": "dft", "energy_above_hull_meV_per_atom": 7, "magnetic_order": "none"}, "notes_on_the_results": {"notes": ["Spin–orbit coupling takes much of HSE06's least direct gap, so this spectrum, which lacks it, may be far from the real one.", "Every transition is moved up by 0.15 eV, which makes the least direct gap 0.70 eV, as in HSE06. The band gap in HSE06 is 0.54 eV, and without phonons nothing is absorbed between the two.", "The transition across r²SCAN+rVV10's least direct gap, at Γ, is allowed: its Kane energy 2|p|²/m is 1.20 eV, as a mean over polarisations (3.6 along a, 0.00 along b and 0.00 along c). That is summed over the 2 transitions within about 0.03 eV of the lowest.", "Some polarisation reaches 1 per μm at 0.74 eV, and at 0.93 eV all of them do, a spread of 0.19 eV. By axis, it is first reached at 0.74 eV along a, 0.93 eV along b and 0.88 eV along c.", "Up to 8 eV, the mean ε₂, smoothed by 0.1 eV, has peaks of 6.1 at 2.0 eV, 8.0 at 3.2 eV and 1.4 at 7.2 eV.", "Light of 589 nm lies above the direct gap, so the index there is the real part of a complex one, which we haven't tested and which can change fast with the wavelength. The mean index doesn't rise from 656 nm to 486, where it is 2.98 and 2.29, so it has no Abbe number.", "Sunlight (AM1.5G) offers 65.4 mA/cm² above the band gap of 0.54 eV, of which a film 500 nm thick on a mirror, with no reflection at its front, absorbs 54.9 by direct transitions. With only the radiative loss of a perfect absorber with that gap, a film's efficiency would be 13.8%.", "Spin–orbit coupling, which is left out, narrows the least direct gap by 0.38 eV, and may move the onsets by as much. A solar cell's efficiency could be far from this one.", "Spin–orbit coupling may invert these bands, which would make this spectrum's edge false."]}, "run_times": {"this_property": ["HSE06 single point with band energies (12 atoms, 36 k-points, bands at 3 k-points): 29 s on 32 vCPUs (Intel Xeon).", "r²SCAN+rVV10 single point with independent-particle optics (12 atoms, 72 k-points, 135 bands, k·p interpolation between the k-points): 90 s on 4 vCPUs (Intel Xeon).", "r²SCAN+rVV10 single point with independent-particle optics (12 atoms, 72 k-points, 1 k-point for the optics, 22 empty bands): 58 s on 4 vCPUs (Intel Xeon).", "Together these used 25 vCPU-minutes."]}}